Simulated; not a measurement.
{"formula": "Sc5CoPd4", "space_group": "P4/mmm", "property": "optical response and colour of a metal", "method": {"name": "r²SCAN", "program": "dft", "known_error": "In our tests on 21 metals, its reflectance near 633 nm missed the measured one by 4 percentage points in the median, but by 19 to 28 in copper, TiN and AuAl₂, and in an earlier test by 38 in VN."}, "notes": ["The spectrum is that of independent particles, without local fields or spin–orbit coupling. The free electrons' damping isn't calculated, but taken as 0.1 eV. The transitions between bands are smeared by 0.1 eV, and their lifetimes, which would smooth peaks and dips, are left out.", "A reflectance is a flat surface's at normal incidence, and the colour is that of its mirror reflection in daylight. They and ε are means over polarisations. The film is free-standing and has that mean ε, and the sunlight is AM1.5G. The sphere is far smaller than the wavelength, and a value for a range is a mean over photon energy. The dip is the lowest clear local minimum from 390 to 750 nm, and its place is only rough.", "These are the figures of the magnetic order that is given, and can change much with that order. The plasma energy and colour can be far off if the moments are false.", "The lowest plasmon is taken as the first energy at which ε₁ rises through zero with an ε₂ under 2, or under 5 if that zero is sharp. The strongest peak of energy loss can lie far higher. Over 8 eV ε₁ often grazes zero, so the plasmon can be many eV wide, and another zero could have counted. Its energy hasn't been tested against measurement.", "The remaining notes are on the crystal's structure and ground state.", "r²SCAN puts the magnetic metals Cr, Fe and Co too low in energy beside many of their compounds, so one that has been made can seem unstable, most of all where that element is among its competing phases.", "r²SCAN can give a metal moments that are too large, or that the real one lacks, and can choose the wrong order."], "caution": "The crystal's structure or ground state is in some doubt; see the notes after the results.", "structure": {"cell": {"a": 3.25, "c": 16.498}, "sites": [["Sc", "1a", 0, 0, 0], ["Sc", "2g", 0, 0, 0.2036], ["Sc", "2g", 0, 0, 0.4077], ["Co", "1d", 0.5, 0.5, 0.5], ["Pd", "2h", 0.5, 0.5, 0.1027], ["Pd", "2h", 0.5, 0.5, 0.3038]], "relaxed_in": "r²SCAN", "starting_structure": "a calculated one from the Alexandria database"}, "values": {"unscreened_plasma_energy_of_free_electrons_eV": 5.45, "least_unscreened_plasma_energy_over_polarisations_eV": 4.36, "polarisation_of_plasmon_and_onset": "across c", "lowest_plasmon_eV": 11.02, "interband_onset_eV": null, "reflectance_percent": {"450 nm": 35, "550 nm": 37, "633 nm": 49, "650 nm": 51}, "permittivity_at_633_nm": {"ε1": -3.2, "ε2": 7.8}, "dip_in_reflectance": {"wavelength_nm": 420, "reflectance_percent": 30}, "interband_ε2": {"0.5 eV": 36, "0.75 eV": 26, "1 eV": 19, "1.25 eV": 13, "1.5 eV": 9.0, "2 eV": 7.3, "3 eV": 6.7, "5 eV": 13}, "plasmonic_quality_−ε1/ε2_at_633_nm": 0.41, "colour_CIELAB": {"L*": 69, "a*": 9, "b*": 7, "C*": 12}, "sunlight_absorbed_by_an_opaque_piece_percent": 40, "daylight_through_a_10_nm_film_percent": 50, "width_of_hyperbolic_range_eV": 0.0, "absorption_of_a_small_sphere_in_water_um2_per_um3": {"400 to 700 nm": 26, "700 to 1350 nm": 7.7}, "mean_interband_ε2_from_800_to_2500_nm": 19}, "ground_state": {"method": "r²SCAN", "program": "dft", "energy_above_hull_meV_per_atom": 7, "magnetic_order": "ferromagnetic", "kind_of_order_is_decided_in_this_method": false}, "notes_on_the_results": {"notes": ["The free electrons' plasma energy is 5.45 eV (5.9 across c and 4.4 along c). The plasmon is given for light polarised across c, where the crystal conducts best. That polarisation's ε₁ first rises through zero at 2.28 eV, but with an ε₂ of 7.4 that is too damped to count as a plasmon. The lowest zero that is sharp, or has little loss, is the plasmon at 11.02 eV.", "Up to 8 eV, the mean ε₂ of the transitions between bands has a local peak of 15 at 4.7 eV. For light polarised across c, the ε₂ of the transitions between bands is already over 1 at 0.3 eV, the lowest energy that is looked at, so no onset is given. A clear window, in which it stays under 1 just above the plasmon, is looked for only where the plasmon lies under 5 eV.", "At 633 nm, depending on the polarisation, it reflects 47% across c and 53% along c, a contrast of 6 points.", "Between 0.5 and 5 eV, a small sphere of it in water absorbs with its most prominent peak at 2.16 eV, where its cross-section for each volume is 31 μm² per μm³ and ε is −1.7 + 5.9i for the polarisation that absorbs most. By 5 eV that cross-section has risen further, to 42. The sphere's plasmon needs ε₁ near −3.5 and a small ε₂.", "From 4.74 eV to 4.84 eV, ε₁ is negative for one polarisation and positive for another. But to count as hyperbolic it has to be larger in size than ε₂ in both, and no such range is 0.05 eV wide. Within that stretch it comes nearest at 4.78 eV, where ε is −0.73 + 14i across c and 0.66 + 15i along c.", "The remaining notes are on the crystal's structure and ground state.", "The magnetic order is undecided, since the lowest states are too close to rank with confidence."]}, "run_times": {"this_property": ["r²SCAN single point with independent-particle optics (10 atoms, 484 k-points, 242-point k-mesh for the optics, 178 bands, k·p interpolation between the k-points, spin-polarised): 3.8 min on 4 vCPUs (AMD EPYC)."]}}